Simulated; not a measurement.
{"formula": "BaMnAsF", "space_group": "P4/nmm", "property": "surface energy and band edges", "of": {"face": "(0 0 1)", "terminations": ["Ba, with 2 F at 1.55 Å beneath it as cut", "As, with 2 Mn at 1.45 Å beneath it as cut"]}, "method": {"name": "r²SCAN on a slab", "program": "dft"}, "notes": ["The cut breaks 22.0 Ba–As (3.52 Å) bonds per nm², for the two new faces together.", "The slab's two sides differ, so its energy and stress are their means, and any pair of numbers is in the order of the terminations.", "The slab is bare and stoichiometric. A learned potential (PET-OMat) chose its cut.", "The remaining notes are on the crystal's structure and ground state.", "r²SCAN can choose the wrong magnetic order, or give one to a crystal that really has none."], "caution": "Some of these results are doubtful; see the notes after them.", "values": {"mean_surface_energy_J_per_m2": null, "ionisation_energy_eV": null, "electron_affinity_eV": null}, "structure": {"origin_choice": 2, "cell": {"a": 4.266, "c": 9.606}, "sites": [["Ba", "2c", 0.25, 0.25, 0.3391], ["Mn", "2a", 0.75, 0.25, 0], ["As", "2c", 0.25, 0.25, 0.8492], ["F", "2b", 0.75, 0.25, 0.5]], "relaxed_in": "r²SCAN", "starting_structure": "a calculated one from the Open Quantum Materials Database", "slab": {"atoms": 24, "thickness_A": 28.8, "surface_cell": {"a": 4.27, "b": 4.27, "gamma": 90.0}}}, "ground_state": {"method": "r²SCAN", "program": "dft", "energy_above_hull_meV_per_atom": 0, "magnetic_order": "antiferromagnetic"}, "notes_on_the_results": {"notes": ["As cut, the slab has an electric field inside, from a polar cut or from charge that passes between its sides, and it wasn't relaxed. Another termination of this face needn't have one. Such a field tilts a slab's levels, and makes its energy depend on its thickness. So its figures are unreliable, and none is given as a value.", "The remaining notes are on the crystal's structure and ground state.", "Without a U, the gap in r²SCAN of a compound with moments on an open d shell can be several times too narrow."], "on_the_method": {"known_error": "None applies, since it gives no value."}}, "run_times": {"this_property": ["The learned potential PET-OMat, first guess at the structure, which DFT may not use (8 atoms): 8 s on 4 vCPUs (Intel Xeon).", "The learned potential PET-OMat, screening and relaxations of candidate slabs, 5 runs (at most 96 atoms): from 21 s (1 face) to 1.9 min (13 faces) on 16 vCPUs, summing to 4.0 min.", "r²SCAN single point, 11 runs (spin-polarised): from 19 s (8 atoms, 1,183 k-points) to 5.2 min (24 atoms, 169 k-points, cell with vacuum) on 16 vCPUs (AMD EPYC), summing to 14 min.", "r²SCAN single point, 5 runs (spin-polarised): from 11 s (8 atoms, 90 k-points) to 31 s (16 atoms, 35 k-points) on 4 vCPUs (AMD EPYC), summing to 1.9 min.", "r²SCAN relaxation in a fixed cell, 6 runs (spin-polarised, cell with vacuum): from 43 s (24 atoms, 8 k-points, 5 steps) to 3.1 min (80 atoms, 4 k-points, 6 steps) on 16 vCPUs (AMD EPYC), summing to 8.9 min.", "r²SCAN single point with band energies, 3 runs (spin-polarised, cell with vacuum): from 2.1 min (40 atoms, 15 k-points, bands at 21 k-points) to 6.3 min (80 atoms, 5 k-points, bands at 15 k-points) on 16 vCPUs (AMD EPYC), summing to 11 min.", "r²SCAN single point with band energies (8 atoms, 75 k-points, bands at 1 k-point, spin-polarised): 15 s on 4 vCPUs (AMD EPYC).", "HSE06 single point with band energies (8 atoms, 75 k-points, bands at 1 k-point, spin-polarised): 37 s on 16 vCPUs (AMD EPYC).", "HSE06 single point, 3 runs (spin-polarised, cell with vacuum): from 23 min (24 atoms, 6 k-points) to 82 min (48 atoms, 3 k-points) on 16 vCPUs (AMD EPYC), summing to 2.6 h.", "Together these used 51 vCPU-hours.", "These runs were for 4 cuts of its faces together."]}}